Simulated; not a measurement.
{"reaction": "YCl2Br → YCl2 + Br", "what": "Loss of Br from bromodichloroyttrium as a radical, in the gas", "about": "Each species is calculated as one uncharged molecule in vacuum, in its lowest form found, whatever its form in a real solid, liquid or vapour. Molecules are chosen to fill series, and some have never been made.", "series": ["Loss of Br from MCl2Br as a radical, in the gas", "Loss of X from YCl2X as a radical, in the gas", "Loss of Br from YBrZ2 as a radical, in the gas"], "method": {"program": "The DFT code, in Gaussian basis sets, with all electrons and scalar relativity (X2C).", "structures": "Shapes, conformers and spins were searched with the learned potential OrbMol-v2. The lowest few of each spin were then relaxed in PBE0-D3(BJ), which also gave the harmonic vibrations. That used x2c-TZVPPall on C and H, and the energies' basis on other atoms.", "energies": "Single points on those structures, each with a search for lower electronic states, in x2c-TZVPPall (quadruple zeta from K on) with added diffuse functions, and with no counterpoise correction. Open shells are unrestricted, and so is a singlet where that lowers it. Each species has the spin that is lowest in ωB97M-V, which is the main method. ωB97M(2) is a double hybrid. Its second-order term can fail badly for a partly filled d shell, above all in the first row.", "CCSD(T)": "On restricted Hartree–Fock orbitals, in x2c-TZVPPall, plus MP2's change on going to x2c-QZVPPall with added diffuse functions. Hf to Hg instead have cc-pwCVTZ-PP and cc-pwCVQZ-PP, with core potentials. The valence is correlated, with any shells just under it, and the rest is frozen. It isn't extrapolated to a complete basis.", "thermal_terms": "An ideal gas at 1 bar, of rigid rotors with PBE0-D3(BJ)'s unscaled harmonic vibrations. The entropy of modes under about 100 cm⁻¹ is damped by Grimme's formula. Only one conformer counts, so entropies and free energies of floppy molecules are rough. All the methods share these terms, and the spin–orbit shift.", "charges_and_bond_orders": "Intrinsic charges and spin populations come from the DFT code's own form of intrinsic atomic orbitals, and bond orders are Wiberg–Mayer indices in similar orbitals.", "spin_orbit_coupling": "Its shift is that of self-consistent two-component PBE0, in a triple-zeta basis with spin–orbit core potentials on heavy atoms. A light degenerate radical has its first-order lowering instead, and a free F, Cl or Br atom has its hydride's shift plus that lowering (an atom's from the DFT code's built-in PBE atom)."}, "check_against_measurements": "This reaction counts as unchecked, as the check had too few cases like it. On 30 measured transition metals' bond enthalpies (nearly all to F, Cl or methyl, and none of them to Zr or Hf), ωB97M-V is off by a mean of 18 kJ/mol (4.8%), and passes the marks that were set beforehand.", "check_of_the_search": "Of 139 random reactions that were searched again, with 2.5 times the effort and other random starts, 0 of 263 species and 2 of 32 saddles came out over 4 kJ/mol lower. The largest fall in a barrier was 41 kJ/mol (13%). The reaction enthalpies moved by a mean of 0.1 kJ/mol (0.04%). That leaves out 1 whose repeat hadn't ended.", "products_less_reactants": {"enthalpy_at_298_K_kJ_per_mol": {"ωB97M-V": 446.3, "PBE0-D3(BJ)": 444.7, "r²SCAN-D4": 452.2, "ωB97M(2)": 444.5, "CCSD(T)": 450.6}, "agreement": "The 5 values agree on its sign. They span 8 kJ/mol, or 2% of ωB97M-V's.", "its_parts_kJ_per_mol": {"ωB97M-V electronic energy": 463.4, "spin–orbit shift": -15.5, "PBE0-D3(BJ) zero-point energy": -2.3, "heating to 298 K": 0.7}, "PBE0-D3(BJ)_entropy_at_298_K_J_per_mol_K": 125, "ωB97M-V_Gibbs_energy_at_1_bar_kJ_per_mol": {"298 K": 409, "500 K": 382, "700 K": 355}, "D3(BJ)_dispersion's_part_of_PBE0's_value_kJ_per_mol": 3.3}, "the_broken_bond_in_PBE0-D3(BJ)": {"ligand": "Br", "distances_Å": {"Y–Br": 2.586}, "bond_order": 0.97, "relaxed_force_constant_N_per_m": 166, "ligand's_intrinsic_charge_e": -0.41, "ligand's_Bader_charge_e": -0.7, "electronic_energy_to_part_the_unrelaxed_fragments_kJ_per_mol": 461, "their_relaxation_afterwards_kJ_per_mol": {"the rest": -1, "the ligand": 0}}, "ceilings_on_the_rate": {"method": "A rough ceiling, as no path was searched: the equilibrium constant, times the rate at which the two products would rejoin if every collision of hard spheres 5 Å across did so, and at most kT/h. A barrier to rejoining, a change of spin or the need to line up makes the real rate lower, perhaps by powers of ten. It's the forward rate alone, in the high-pressure limit, so a small molecule at a reactor's pressure can be far slower, and a surface far faster. The rates aren't checked against measurements, and an error of 10 kJ/mol changes one 8-fold at 300 °C. The methods share their entropies, whose error can be tenfold too, and isn't in the spread.", "200 °C": {"log10_of_the_rate_per_s": {"ωB97M-V": -32.9, "PBE0-D3(BJ)": -32.7, "r²SCAN-D4": -33.5, "ωB97M(2)": -32.7, "CCSD(T)": -33.3}, "spread_across_methods_in_powers_of_ten": 0.8, "in_ωB97M-V": {"set_by": "the products' parting", "ΔH_kJ_per_mol": 446, "log10_of_the_prefactor_of_exp(−ΔH/RT)_per_s": 16.3}}, "300 °C": {"log10_of_the_rate_per_s": {"ωB97M-V": -24.3, "PBE0-D3(BJ)": -24.1, "r²SCAN-D4": -24.8, "ωB97M(2)": -24.1, "CCSD(T)": -24.6}, "spread_across_methods_in_powers_of_ten": 0.7, "in_ωB97M-V": {"set_by": "the products' parting", "ΔH_kJ_per_mol": 445, "log10_of_the_prefactor_of_exp(−ΔH/RT)_per_s": 16.3}}, "400 °C": {"log10_of_the_rate_per_s": {"ωB97M-V": -18.2, "PBE0-D3(BJ)": -18.1, "r²SCAN-D4": -18.7, "ωB97M(2)": -18.1, "CCSD(T)": -18.5}, "spread_across_methods_in_powers_of_ten": 0.6, "in_ωB97M-V": {"set_by": "the products' parting", "ΔH_kJ_per_mol": 445, "log10_of_the_prefactor_of_exp(−ΔH/RT)_per_s": 16.3}}}, "species": [{"species": "YCl2Br", "name": "bromodichloroyttrium", "formula": "BrCl2Y", "spin": "singlet", "starts_relaxed": {"by the learned potential": 16, "by DFT, until clearly higher": 3}, "in_PBE0-D3(BJ)": {"bonds_to_the_centre": [{"ligand": "Cl", "count": 2, "distances_Å": {"Y–Cl": 2.428}, "bond_order": 0.95, "relaxed_force_constant_N_per_m": 196, "ligand's_intrinsic_charge_e": -0.43}, {"ligand": "Br", "count": 1, "distances_Å": {"Y–Br": 2.586}, "bond_order": 0.97, "relaxed_force_constant_N_per_m": 166, "ligand's_intrinsic_charge_e": -0.41}], "angles_degrees": {"Br–Y–Cl": [120], "Cl–Y–Cl": [120]}, "centre's_charge_e": {"intrinsic": 1.27, "Bader": 2.13}, "dipole_moment_D": 0.06, "highest_filled_level_eV": -8.64, "orbital_gap_eV": 5.78, "zero_point_energy_kJ_per_mol": 7.0, "entropy_at_298_K_J_per_mol_K": 359, "strongest_harmonic_infrared_bands_[cm⁻¹,km/mol]": [[252, 25], [360, 88], [385, 134]], "atoms_Å": "Y 0.000 0.000 0.000; Cl -1.613 -1.035 -1.490; Cl 2.333 -0.664 -0.106; Br -0.760 1.811 1.682"}}, {"species": "YCl2", "name": "yttrium dichloride", "formula": "Cl2Y", "spin": "doublet", "⟨S²⟩_in_ωB97M-V": 0.75, "starts_relaxed": {"by the learned potential": 8, "by DFT, until clearly higher": 3}, "in_PBE0-D3(BJ)": {"bonds_to_the_centre": [{"ligand": "Cl", "count": 2, "distances_Å": {"Y–Cl": 2.416}, "bond_order": 1.0, "relaxed_force_constant_N_per_m": 193, "ligand's_intrinsic_charge_e": -0.42}], "angles_degrees": {"Cl–Y–Cl": [125]}, "centre's_charge_e": {"intrinsic": 0.84, "Bader": 1.48}, "centre's_intrinsic_spin_population": 1.0, "dipole_moment_D": 3.05, "highest_filled_level_eV": -5.04, "orbital_gap_eV": 2.55, "zero_point_energy_kJ_per_mol": 4.7, "entropy_at_298_K_J_per_mol_K": 309, "strongest_harmonic_infrared_bands_[cm⁻¹,km/mol]": [[350, 23], [376, 106]], "atoms_Å": "Y 0.000 0.000 0.000; Cl 2.415 -0.073 0.029; Cl -1.364 0.538 -1.920"}}, {"species": "Br", "name": "bromine atom", "formula": "Br", "smiles": "[Br]", "spin": "doublet", "⟨S²⟩_in_ωB97M-V": 0.752}], "run_times": ["search over shapes, conformers and spins, with the learned potential OrbMol-v2, 2 runs (3 to 4 atoms): 12 to 15 s each on 4 vCPUs (AMD EPYC).", "PBE0-D3(BJ) relaxations and vibrations, in the DFT code, 3 runs (1 to 4 atoms): 7 to 288 s each on 4 vCPUs (AMD EPYC, Intel Xeon).", "single points in four functionals, with PBE0's charges and bond orders, in the DFT code, 3 runs (1 to 4 atoms): 12 to 104 s each on 4 vCPUs (AMD EPYC, Intel Xeon).", "PBE0 single points without and with spin–orbit coupling, in the DFT code, 3 runs (2 to 4 atoms): 3 to 21 s each on 4 vCPUs (AMD EPYC).", "CCSD(T) in a triple-zeta basis, and MP2 in a quadruple-zeta one, in the DFT code, 2 runs (3 to 4 atoms): 33 to 43 s each on 8 vCPUs (AMD EPYC).", "CCSD(T) in a triple-zeta basis, and MP2 in a quadruple-zeta one, in the DFT code (1 atoms): 4 s on 4 vCPUs (AMD EPYC).", "PBE0-D3(BJ) single points of the two unrelaxed fragments, in the DFT code (3 atoms): 13 s on 4 vCPUs (AMD EPYC)."]}